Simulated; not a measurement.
{"formula": "InSnSbSe", "space_group": "R3m", "property": "plasma frequency and Fermi velocity", "method": {"name": "r²SCAN+rVV10", "program": "The DFT code and BoltzTraP2 26.3.1", "known_error": "In our tests on 28 metals, its plasma frequencies missed the measured ones by 13% in the median and were mostly too high, most of all in the magnets Fe and FeSn, at 1.7 and 2.6 times the measured."}, "notes": ["BoltzTraP2 interpolated the bands from 512 irreducible k-points. The sums over the Fermi surface are at 300 K, without spin–orbit coupling. The plasma frequency is Drude's, unscreened. All electrons are taken to have one mean free path λ, which isn't calculated. Correlations that make electrons heavier are left out."], "caution": "Some of these results are doubtful; see the notes after them.", "values": {"plasma_frequency_eV": 0.93, "rms_fermi_velocity_1e5_m_per_s": 3.91, "resistivity_times_mean_free_path_1e-16_ohm_m2": 287, "lowest_plasma_frequency_eV": 0.44, "highest_plasma_frequency_eV": 1.09, "resistivity_times_mean_free_path_along_best_axis_1e-16_ohm_m2": 206, "resistivity_times_mean_free_path_along_worst_axis_1e-16_ohm_m2": null}, "structure": {"cell": {"a": 4.888, "c": 18.296}, "sites": [["In", "3a", 0, 0, 0], ["Sn", "3a", 0, 0, 0.4709], ["Sb", "3a", 0, 0, 0.63], ["Se", "3a", 0, 0, 0.1468]], "relaxed_in": "r²SCAN+rVV10", "starting_structure": "a calculated one from the Alexandria database"}, "ground_state": {"method": "r²SCAN+rVV10", "program": "dft", "energy_above_hull_meV_per_atom": 110, "magnetic_order": "none"}, "notes_on_the_results": {"notes": ["The plasma frequency is 1.09 eV in the ab plane and 0.44 along c, with a root mean square of 0.93. On their own k-mesh, these sums have 0.068 states per eV and atom at the Fermi level.", "The resistivity times λ is 206 × 10⁻¹⁶ Ω m² in the ab plane and 1400 along c, with a harmonic mean of 287. A product of over 999 isn't given as a value, since it is only rough, and the k-mesh's noise can make it far too low.", "In this method it has few carriers, whose number rests on a slight overlap of the bands, so these figures are only rough.", "The remaining notes are on the crystal's structure and ground state.", "Spin–orbit coupling takes the ground state's density of states at the Fermi level from 0.06 to 0.03 per eV per atom."]}, "run_times": {"this_property": ["r²SCAN+rVV10 single point with band energies, 2 runs (4 atoms, 432 k-points): 11 s (bands at 72 k-points) and 18 s (bands at 198 k-points) on 4 vCPUs (AMD EPYC).", "r²SCAN+rVV10 single point with band energies, 3 runs (4 atoms, 432 k-points): from 10 s (bands at 320 k-points) to 11 s (bands at 512 k-points) on 16 vCPUs (AMD EPYC), summing to 32 s.", "BoltzTraP2, band interpolation and Boltzmann transport, 3 runs (4 atoms, 2 bands): from 4 s (72 irreducible k-points) to 6 s (512 irreducible k-points) on 4 vCPUs (AMD EPYC), summing to 14 s.", "Together these used 11 vCPU-minutes."]}}